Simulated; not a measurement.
{"formula": "BaZrGe2O7", "space_group": "C2", "property": "Seebeck coefficient against doping and temperature", "of": {"carriers": "electrons"}, "method": {"name": "Boltzmann equation at a constant relaxation time, on HSE06's bands with spin–orbit coupling, as our own script fitted them to its levels and r²SCAN's", "program": "The DFT code and BoltzTraP2 26.3.1", "known_error": "In our only tests with gaps over 1 eV in r²SCAN, on three oxides and TiCoSb, whose gaps reach 2.2 eV, it fell short of all 14 measured coefficients, typically by a third."}, "notes": ["BoltzTraP2 interpolated the bands from 234 k-points that symmetry leaves distinct, and misses further points near the edges by about 1 meV.", "Each mass is that of one parabolic band with as many electrons and the same conductivity or Seebeck coefficient.", "The values without an axis are for grains of all orientations side by side. In so low a symmetry the axes are the conductivity's principal ones, which are found anew at each doping and temperature.", "While one sign of carrier conducts, the coefficient depends on how the relaxation time changes with energy, and not on its length. The second set of values has scattering in proportion to the density of states, which in doped crystals missed measurements by more, nearly always falling short, and sometimes had the wrong sign.", "The highest power factor is sought among the dopings of 10¹⁷ to 10²¹ per cm³ that give the coefficient the carriers' own sign, and leave the Fermi level within 0.5 eV of the gap.", "Doping only moves the Fermi level in the static crystal's bands, which is crude at 10²¹ per cm³. Phonon drag and polarons are left out, and whether the crystal can be so doped or so heated isn't calculated.", "The remaining notes are on the crystal's structure and ground state.", "The gap in r²SCAN is typically 20 to 30% too narrow, by our tests."], "caution": "Some of these results are doubtful; see the notes after them.", "values": {"net_doping_per_cm3": [1e+18, 1e+19, 1e+20, 1e+21], "seebeck_coefficient_microvolt_per_K": {"300 K": [-401, -211, -68, null], "600 K": [-492, -297, -124, -50], "900 K": [-551, -354, -173, -71]}, "seebeck_coefficient_with_scattering_by_density_of_states_microvolt_per_K": {"300 K": [-350, -165, -38, null], "600 K": [-438, -244, -78, 49], "900 K": [-490, -294, -112, 31]}, "seebeck_coefficient_by_axis_microvolt_per_K": {"best conducting": {"300 K": [-402, -212, -69, null], "600 K": [-495, -300, -128, -63], "900 K": [-557, -360, -180, -87]}, "second": {"300 K": [-401, -211, -68, null], "600 K": [-493, -298, -126, -59], "900 K": [-554, -357, -177, -77]}, "third": {"300 K": [-400, -210, -65, null], "600 K": [-488, -292, -117, -2], "900 K": [-539, -342, -156, -21]}}, "conductivity_over_relaxation_time_1e18_per_ohm_m_s": {"300 K": [0.056, 0.56, 5.1, null], "600 K": [0.053, 0.52, 4.9, 26], "900 K": [0.047, 0.47, 4.3, 23]}, "conductivity_over_relaxation_time_by_axis_1e18_per_ohm_m_s": {"best conducting": {"300 K": [0.065, 0.64, 6.0, null], "600 K": [0.062, 0.61, 5.8, 36], "900 K": [0.057, 0.56, 5.3, 31]}, "second": {"300 K": [0.054, 0.54, 4.9, null], "600 K": [0.051, 0.51, 4.7, 27], "900 K": [0.046, 0.46, 4.2, 24]}, "third": {"300 K": [0.049, 0.49, 4.4, null], "600 K": [0.045, 0.45, 4.1, 14], "900 K": [0.039, 0.39, 3.5, 13]}}, "fermi_level_above_the_conduction_band_bottom_eV": {"300 K": [-0.06, 0.01, 0.15, null], "600 K": [-0.17, -0.04, 0.13, 0.47], "900 K": [-0.31, -0.12, 0.09, 0.42]}, "conductivity_mass_in_electron_masses": {"300 K": [0.5, 0.51, 0.55, null], "600 K": [0.53, 0.54, 0.58, 1.1], "900 K": [0.59, 0.6, 0.65, 1.2]}, "seebeck_mass_in_electron_masses": {"300 K": [0.49, 0.49, 0.5, null], "600 K": [0.5, 0.5, 0.51, 0.85], "900 K": [0.52, 0.52, 0.54, 0.81]}, "highest_power_factor_over_relaxation_time_1e10_W_per_m_K2_s": {"300 K": 2.8, "600 K": 7.6, "900 K": 13}, "doping_at_that_power_factor_per_cm3": {"300 K": 3e+19, "600 K": 8e+19, "900 K": 2e+20}, "seebeck_coefficient_at_that_power_factor_microvolt_per_K": {"300 K": -136, "600 K": -139, "900 K": -141}, "gap_of_these_bands_eV": 5.62}, "structure": {"cell": {"a": 7.39, "b": 8.972, "c": 4.878, "beta": 98.95}, "sites": [["Ba", "2a", 0, 0, 0], ["Zr", "2a", 0, 0.587, 0], ["Ge", "4c", 0.2139, 0.2656, 0.433], ["O", "2b", 0, 0.1872, 0.5], ["O", "4c", 0.1349, 0.7664, 0.2594], ["O", "4c", 0.1669, 0.4296, 0.2391], ["O", "4c", 0.2057, 0.628, 0.7733]], "relaxed_in": "r²SCAN", "starting_structure": "a calculated one from the Alexandria database"}, "ground_state": {"method": "r²SCAN", "program": "dft", "energy_above_hull_meV_per_atom": 49, "magnetic_order": "none"}, "notes_on_the_results": {"notes": ["The bands are r²SCAN's, corrected by a fit to HSE06's own levels at 54 k-points. Near the edges the fit misses a point that is left out of it by about 2 meV, on average.", "The bands have a gap of 5.62 eV, against a gap of 4.50 eV in r²SCAN with spin–orbit coupling.", "Within 0.3 eV of their bottom, the conduction bands have minima at Γ (one valley).", "A null Seebeck coefficient at one doping is where the Fermi level would lie over 0.5 eV beyond the gap, which wasn't calculated."]}, "run_times": {"this_property": ["r²SCAN+SOC single point with band energies, 5 runs (11 atoms, 64 k-points): from 15 s (bands at 11 k-points) to 45 s (bands at 78 k-points) on 16 vCPUs, summing to 2.5 min.", "Gaussian-process model of a hybrid's correction to the bands, 3 runs: 2 to 3 s each on 4 vCPUs (AMD EPYC), summing to 7 s.", "HSE06+SOC single point with band energies, 2 runs (11 atoms, 24 k-points, light settings): 86 s (bands at 24 k-points) and 2.7 min (bands at 19 k-points) on 16 vCPUs.", "BoltzTraP2, band interpolation and Boltzmann transport (11 atoms, 20 bands, 234 irreducible k-points): 10 s on 4 vCPUs (AMD EPYC).", "BoltzTraP2, band interpolation and search for valleys (11 atoms, 20 bands, 234 irreducible k-points): 4 s on 4 vCPUs (AMD EPYC).", "Together these used 1.8 vCPU-hours."]}}